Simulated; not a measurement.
{"formula": "Er2S3", "space_group": "P2_1/m", "property": "band gap under pressure", "method": {"name": "r²SCAN, from cells of slightly less and more volume with the shape and atoms relaxed, at 0 K", "program": "our DFT code", "known_error": "In our tests of r²SCAN on nine mostly stiff crystals without moments, the gap's dE/d ln V was on average 1.0 eV from the measured one and its dE/dP 7 meV per GPa, though a soft crystal's error per GPa can be many times that; none of those tests used our PAW files with 4f in the core."}, "notes": ["With 4f held in the core, the band edges are those of the other electrons, and the real crystal may have a 4f level between them.", "The remaining notes are on the crystal's structure and ground state.", "Er is calculated as trivalent, with its 4f electrons held in the core, so their moment and levels are left out. Its PAW file is pslibrary's, regenerated with an added f projector that was set by agreement with VASP.", "The gap in r²SCAN is typically 20 to 30% too narrow, by our tests."], "caution": "The crystal's structure or ground state is in some doubt; see the notes after the results.", "structure": {"cell": {"a": 10.905, "b": 3.892, "c": 11.163, "beta": 108.82}, "sites": [["Er", "2e", 0.0439, 0.25, 0.1902], ["Er", "2e", 0.161, 0.25, 0.5836], ["Er", "2e", 0.4324, 0.25, 0.3317], ["Er", "2e", 0.6825, 0.25, 0.0032], ["S", "2e", 0.1104, 0.25, 0.9625], ["S", "2e", 0.3979, 0.25, 0.5634], ["S", "2e", 0.4772, 0.25, 0.1132], ["S", "2e", 0.7456, 0.25, 0.7768], ["S", "2e", 0.8088, 0.25, 0.2507], ["S", "2e", 0.9187, 0.25, 0.5983]], "relaxed_in": "r²SCAN", "starting_structure": "a calculated one from the Materials Project"}, "values": {"gap_slope_with_pressure_meV_per_GPa": -41.0, "gap_slope_with_log_volume_eV": 3.27, "least_direct_gap_slope_with_log_volume_eV": 3.27, "hydrostatic_bulk_modulus_GPa": 79.9}, "ground_state": {"method": "r²SCAN", "program": "our DFT code", "energy_above_hull_meV_per_atom": 17, "band_gap_eV": 1.48, "magnetic_order_without_4f_moments": "none"}, "notes_on_the_results": {"notes": ["With 2% less and more volume (steps of 0.02 in ln V), and the shape and atoms relaxed, the pressure changes by +1.67 and −1.52 GPa, which is a bulk modulus of 79.9 GPa. Each 1% of volume changes a by 0.36%, b by 0.38% and c by 0.26%, and the angles too.", "The r²SCAN gap changes by −67 meV when squeezed and by +64 meV when stretched, so dE/d ln V is 3.27 eV and dE/dP is −41.0 meV per GPa.", "The gap stays direct, so the least direct gap has nearly the same slope.", "The remaining notes are on the crystal's structure and ground state.", "The crystal lies 17 meV per atom above another structure of this formula, one built by analogy with a form of Tm₂S₃, in space group Ia-3."]}, "run_times": {"this_property": ["Our DFT code, r²SCAN relaxation in a fixed cell, 7 runs (20 atoms, 90 k-points): from 32 s (3 steps) to 53 s (4 steps) on 16 vCPUs (Intel Xeon), summing to 4.8 min.", "Our DFT code, r²SCAN single point with band energies, 3 runs (20 atoms, 24 k-points, bands at 32 k-points): 12 to 20 s each on 16 vCPUs (Intel Xeon), summing to 50 s.", "Together these used 90 vCPU-minutes."]}}